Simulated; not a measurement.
{"series": "W(110) | about 7.5 O atoms per nm² | another conductor", "what_changes": "that conductor, and with it the match of the lattices", "about": "These values are gathered from the members' own records, and the series may have further members that aren't given here. A pair of members is compared in the methods that have both. The methods disagree on it if two put it in opposite orders, each by more than any stated margin, and it's otherwise too close to tell if one is within that margin. Signs are counted likewise. A percentage is null where the mean size is within the margin. Agreement between methods doesn't show that they're right.", "quantities": [{"quantity": "the specific resistance at 300 K, in fΩ m²", "methods_and_checks": ["Landauer transmission at zero bias between perfect leads, by plane-wave DFT, with every method on one structure. The value is 1/G − (1/G₁ + 1/G₂)/2, where G₁ and G₂ are the ballistic conductances of the two leads alone. A join with foreign atoms is in the lowest form that was found with the conductors' faces free to rearrange, and not as a process would leave it. Leads of one conductor are aligned or twinned, so their clean join has no ordinary grain boundary and little or no resistance, whereas two conductors' has its own. Its values can differ twofold between nearly tied forms, or between repeats. This method missed its lab check. On sharp joins of 27 pairs of elemental metals, the main method differed from the resistances measured in cold, mostly sputtered multilayers by a factor of 1.8 on average, with 16 too high, and several off by over threefold. A magnet counted by a quarter of the sum of its two spins' resistances. Without the 4 pairs that mix most in those samples the mean factor was 1.6. Where two pairs' measurements differ by over 75%, it ordered them rightly 83% of the time. Through a layer of h-BN it was many orders of magnitude under the one measurement, whose transferred sheet may not have been in clean contact. We found no usable measurement for a conducting liner, a residue or a compound's join."], "members": [{"member": "Cu(111)", "note": "It has 7.0 per nm². 14:18 cells of W:Cu, with their closest rows 6° apart and strains of up to 1.3%. From the bottom up, the repeat's layers of atoms around the O are 14 W / 14 W / 7 O / 15 Cu (over 0.6 Å) / 18 Cu, with 2.2, 1.2, 1.4 and 2.1 Å between their mean heights. The plane there that the fewest bonds between the leads' atoms cross has 77% as many as in the lower crystal, counting a bond as fading from 2.82 to 3.15 Å. Other forms, in r²SCAN: 1.86 (0.00 J/m² higher) and 1.79 (0.01 J/m² higher).", "r²SCAN": 1.81, "PBEsol": 1.67, "LAK": 1.99, "PBEsol+SOC": 1.9}, {"member": "Mo(110)", "note": "It has 7.1 per nm². 8:8 cells of Mo:W, with their closest rows 0° apart and strains of up to 0.3%. From the bottom up, the repeat's layers of atoms around the O are 8 Mo / 8 Mo / 3 O / 7 Mo / 1 O / 8 W / 8 W, with 2.2, 1.2, 1.2, 1.0, 1.3 and 2.2 Å between their mean heights. The plane there that the fewest bonds between the leads' atoms cross has 64% as many as in the lower crystal, counting a bond as fading from 2.82 to 3.15 Å. Other forms, in r²SCAN: 0.83 (0.00 J/m² higher) and 1.02 (0.08 J/m² higher).", "r²SCAN": 1.19, "PBEsol": 1.08, "LAK": 1.32, "PBEsol+SOC": 1.21}, {"member": "W(110)", "note": "It has 7.0 per nm². From the bottom up, the repeat's layers of atoms around the O are 8 W / 8 W / 2 O / 6 W / 2 O / 8 W / 8 W, with 2.2, 1.3, 1.0, 0.9, 1.3 and 2.2 Å between their mean heights. The plane there that the fewest bonds between the leads' atoms cross has 84% as many as in the lower crystal, counting a bond as fading from 2.83 to 3.16 Å. Other forms, in r²SCAN: 0.805 (0.15 J/m² higher).", "r²SCAN": 0.894, "PBEsol": 0.837, "LAK": 0.924, "PBEsol+SOC": 1.1}], "agreement": {"margin": 0.02, "all methods": {"on_each_member's_sign": {"agree": 3, "disagree": 0}, "on_each_pair's_order": {"agree": 3, "disagree": 0}}, "PBEsol against r²SCAN": {"on_each_member's_sign": {"agree": 3, "disagree": 0}, "on_each_pair's_order": {"agree": 3, "disagree": 0}, "mean_difference": -0.102, "mean_absolute_difference_as_percent_of_the_mean_size": 7.9, "mean_absolute_difference_in_changes_between_members_as_percent_of_their_mean_size": 9.1}, "LAK against r²SCAN": {"on_each_member's_sign": {"agree": 3, "disagree": 0}, "on_each_pair's_order": {"agree": 3, "disagree": 0}, "mean_difference": 0.113, "mean_absolute_difference_as_percent_of_the_mean_size": 8.7, "mean_absolute_difference_in_changes_between_members_as_percent_of_their_mean_size": 16.4}, "PBEsol+SOC against r²SCAN": {"on_each_member's_sign": {"agree": 3, "disagree": 0}, "on_each_pair's_order": {"agree": 3, "disagree": 0}, "mean_difference": 0.105, "mean_absolute_difference_as_percent_of_the_mean_size": 8.1, "mean_absolute_difference_in_changes_between_members_as_percent_of_their_mean_size": 20.3}}}, {"quantity": "the least work of separation that was found, with the foreign atoms free to take either face, in J/m²", "methods_and_checks": ["Plane-wave DFT, at 0 K, with the other methods as single points. A join with foreign atoms is in the lowest form that was found with the conductors' faces free to rearrange, and not as a process would leave it. Leads of one conductor are aligned or twinned, so their clean join has no ordinary grain boundary and little or no resistance, whereas two conductors' has its own. Its values can differ twofold between nearly tied forms, or between repeats. The work of separation is the least that was found for a cut at the join, with the foreign atoms free to take any place on either face, so a fast crack may need more. The leads' atoms only relax after each such move, though that can rebuild a face. None comes from or goes to the bulk on parting, so the faces keep any vacancies of the join. Works of adhesion missed our lab check, on 12 similar pairs, nearly all with Cu. Clean cells at 0 K differed from the measurements, most of which were made hot, by 99% of their size on average (10 too high)."], "members": [{"member": "Cu(111)", "note": "It has 7.0 per nm². 14:18 cells of W:Cu, with their closest rows 6° apart and strains of up to 1.3%. From the bottom up, the repeat's layers of atoms around the O are 14 W / 14 W / 7 O / 15 Cu (over 0.6 Å) / 18 Cu, with 2.2, 1.2, 1.4 and 2.1 Å between their mean heights. The plane there that the fewest bonds between the leads' atoms cross has 77% as many as in the lower crystal, counting a bond as fading from 2.82 to 3.15 Å.", "r²SCAN": 1.96, "PBEsol": 2.03, "RPBE": 1.21}, {"member": "Mo(110)", "note": "It has 7.1 per nm². 8:8 cells of Mo:W, with their closest rows 0° apart and strains of up to 0.3%. From the bottom up, the repeat's layers of atoms around the O are 8 Mo / 8 Mo / 3 O / 7 Mo / 1 O / 8 W / 8 W, with 2.2, 1.2, 1.2, 1.0, 1.3 and 2.2 Å between their mean heights. The plane there that the fewest bonds between the leads' atoms cross has 64% as many as in the lower crystal, counting a bond as fading from 2.82 to 3.15 Å. On parting, 1 Mo of the leads moved by over 1 Å (up to 3.0), and the work includes whatever that rebuilding gains.", "r²SCAN": 3.19, "PBEsol": 3.38, "RPBE": 2.38}, {"member": "W(110)", "note": "It has 7.0 per nm². From the bottom up, the repeat's layers of atoms around the O are 8 W / 8 W / 2 O / 6 W / 2 O / 8 W / 8 W, with 2.2, 1.3, 1.0, 0.9, 1.3 and 2.2 Å between their mean heights. The plane there that the fewest bonds between the leads' atoms cross has 84% as many as in the lower crystal, counting a bond as fading from 2.83 to 3.16 Å.", "r²SCAN": 3.86, "PBEsol": 4.11, "RPBE": 2.94}], "agreement": {"margin": 0.05, "all methods": {"on_each_member's_sign": {"agree": 3, "disagree": 0}, "on_each_pair's_order": {"agree": 3, "disagree": 0}}, "PBEsol against r²SCAN": {"on_each_member's_sign": {"agree": 3, "disagree": 0}, "on_each_pair's_order": {"agree": 3, "disagree": 0}, "mean_difference": 0.17, "mean_absolute_difference_as_percent_of_the_mean_size": 5.7, "mean_absolute_difference_in_changes_between_members_as_percent_of_their_mean_size": 9.5}, "RPBE against r²SCAN": {"on_each_member's_sign": {"agree": 3, "disagree": 0}, "on_each_pair's_order": {"agree": 3, "disagree": 0}, "mean_difference": -0.827, "mean_absolute_difference_as_percent_of_the_mean_size": 27.5, "mean_absolute_difference_in_changes_between_members_as_percent_of_their_mean_size": 8.9}}}]}